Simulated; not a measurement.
{"formula": "TiAg3Zn12", "space_group": "P4/mmm", "property": "relaxed structure and formation energy", "method": {"name": "r²SCAN", "program": "dft", "known_error": "On alloys and other crystals with few anions or none in our tests, it missed measured formation enthalpies by 0.05 eV per atom and volumes by 1.5% on average. Its competing phases and elements may have used any of our builds. Put on one zero, their energies agreed within 0.13 meV per atom in nine of ten, but about one magnetic run in fifty ended in another state."}, "notes": ["A learned potential took the relaxation's first steps, and DFT finished it. No distortion of lower symmetry was looked for, except any that an order of spins or orbitals brings, so the crystal may be unstable against one.", "The hull is built from a list of measured and predicted phases of these elements, in the same method. Most of those were relaxed by a learned potential and then loosely by DFT, which in a few left the potential's cell as it was.", "In our tests the cohesive energies of 22 transition metals missed by 0.4 eV per atom on average, and a compound carries its elements' errors in proportion.", "The states at the Fermi level are averaged over about 0.1 eV.", "A label such as Ag1 counts that element's sites, in the structure's order.", "The formation energy is relative to ω-Ti (lower in r²SCAN than its usual form), fcc Ag and hcp Zn.", "Our list of phases has no other structure of this formula, so none was compared."], "caution": "Some of these results are doubtful; see the notes after them.", "structure": {"cell": {"a": 4.029, "c": 14.582}, "sites": [["Ti", "1a", 0, 0, 0], ["Ag", "1b", 0, 0, 0.5], ["Ag", "2g", 0, 0, 0.2464], ["Zn", "1c", 0.5, 0.5, 0], ["Zn", "1d", 0.5, 0.5, 0.5], ["Zn", "2h", 0.5, 0.5, 0.2548], ["Zn", "4i", 0, 0.5, 0.1239], ["Zn", "4i", 0, 0.5, 0.3749]], "relaxed_in": "r²SCAN", "before_relaxation": {"source": "a calculated one from the Alexandria database", "space_group": "P4/mmm", "cell": {"a": 4.06, "c": 14.994}, "sites": [["Ti", "1a", 0, 0, 0], ["Ag", "1b", 0, 0, 0.5], ["Ag", "2g", 0, 0, 0.245], ["Zn", "1c", 0.5, 0.5, 0], ["Zn", "1d", 0.5, 0.5, 0.5], ["Zn", "2h", 0.5, 0.5, 0.255], ["Zn", "4i", 0, 0.5, 0.1222], ["Zn", "4i", 0, 0.5, 0.3741]]}}, "values": {"formation_energy_eV_per_atom": -0.057, "energy_above_hull_meV_per_atom": 32, "cohesive_energy_eV_per_atom": 1.99, "band_gap_eV": 0.0, "states_at_fermi_level_per_eV_per_atom": 0.28, "unenhanced_sommerfeld_coefficient_mJ_per_K2_per_mol_of_atoms": 0.66, "density_g_per_cm3": 8.11, "volume_Å3_per_atom": 14.79, "magnetic_order": "none", "list_of_orders": [{"order": "parallel spins (0.3 μB on Ti)", "energy_meV_per_magnetic_atom": -8.0}, {"order": "spins opposed in all of the Ti–Ti pairs at 14.42 Å (0.3 μB on Ti)", "energy_meV_per_magnetic_atom": -5.9}, {"order": "no moments", "energy_meV_per_magnetic_atom": 0}], "dimensions_of_bonding": 3, "is_polar": false, "nearest_neighbours_Å": {"Zn–Zn": 2.67, "Ag–Zn": 2.69, "Ti–Zn": 2.71}, "neighbours": {"Ti": "12 Zn (8 at 2.71 and 4 at 2.85 Å) [cuboctahedron]", "Ag1 and Ag2": "12 Zn at 2.69 to 2.85 Å [cuboctahedron]", "Zn1": "8 Zn at 2.71 Å and 4 Ti at 2.85 Å [cuboctahedron]", "Zn2 and Zn3": "8 Zn at 2.67 to 2.78 Å and 4 Ag at 2.85 Å [cuboctahedron]", "Zn4": "2 Ag at 2.69 Å, 2 Ti at 2.71 Å and 8 Zn (2 at 2.71, 2 at 2.78 and 4 at 2.85 Å) [cuboctahedron]", "Zn5": "8 Zn (2 at 2.67, 2 at 2.72 and 4 at 2.85 Å) and 4 Ag (2 at 2.72 and 2 at 2.75 Å) [cuboctahedron]"}, "shortest_distances_of_other_pairs_Å": {"Ti–Ag": 3.59, "Ag–Ag": 3.7}, "lowest_mixture_of_other_formulas": [{"formula": "AgZn2", "space_group": "Fd-3m", "share_of_atoms": 0.562, "formation_energy_eV_per_atom": -0.048, "structure_is_by_analogy": true}, {"formula": "Ti5Zn39", "space_group": "C2/m", "share_of_atoms": 0.379, "formation_energy_eV_per_atom": -0.119, "structure_is_by_analogy": true}, {"formula": "TiZn2", "space_group": "P6_3/mmc", "share_of_atoms": 0.058, "formation_energy_eV_per_atom": -0.29, "structure_is_from": "the Materials Project"}], "energy_above_that_mixture_meV_per_atom": 32}, "notes_on_the_results": {"notes": ["This is the lowest state found from eight collinear starts. The list's distances and energies, per Ti, are from rougher runs with fewer k-points, on the structure relaxed from parallel spins. With the two compared states relaxed and with the full k-points, the lowest of them loses its moments."]}, "run_times": {"relaxation_and_ground_state": ["The learned potential PET-MAD, first guess at the structure, which DFT may not use (16 atoms): 12 s on 4 vCPUs (AMD EPYC).", "r²SCAN single point, 5 runs (16 atoms): from 12 s (144 k-points, light settings) to 28 s (144 k-points, spin-polarised, light settings) on 4 vCPUs, summing to 97 s.", "r²SCAN single point, 9 runs: from 15 s (16 atoms, 864 k-points) to 90 s (32 atoms, 512 k-points, spin-polarised) on 16 vCPUs (AMD EPYC), summing to 7.4 min.", "r²SCAN relaxation, 4 runs: from 18 s (16 atoms, 243 k-points, 8 steps) to 92 s (32 atoms, 512 k-points, 4 steps) on 16 vCPUs (AMD EPYC), summing to 3.4 min.", "r²SCAN single point, 4 runs (32 atoms, 72 k-points, spin-polarised, light settings): 36 to 85 s each on 16 vCPUs (AMD EPYC), summing to 4.1 min.", "r²SCAN single point with band energies (16 atoms, 196 k-points, bands at 111 k-points): 15 s on 16 vCPUs (AMD EPYC).", "Together these used 4.2 vCPU-hours."]}}